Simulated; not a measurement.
{"formula": "CaAlF5", "space_group": "C2/c", "property": "point defect", "of": {"defect": "O on F's site", "site": ["F", "4e", 0, 0.0598, 0.25]}, "method": {"name": "r²SCAN supercell at one k-point, searched from several starting structures in PBEsol, relaxed in VASP, given its energies by single points in our DFT code, corrected for its size, and set against HSE06's band edges", "program": "VASP 6.6.1 for the supercells' structures, with our DFT code for their energies, our DFT code for the band edges and the permittivity, and pydefect 0.10.1 for the correction", "known_error": "Twenty-four acceptors' levels were 0.26 eV from measured ones on average, and mostly too deep; formation energies were 0.5 eV off for Schottky and Frenkel pairs, nearly all in halides, and a like calculation of neutral oxygen vacancies was 0.8 eV off. All those tests but the oxygen vacancies' had VASP's energies for the supercells, and not our DFT code's. The cells weren't relaxed again in our DFT code, which would usually change the energies only slightly. A capture's relaxation and emission peak are more sensitive to that."}, "notes": ["Charges from +1 to −1 were calculated, in a supercell of 70 atoms whose images lie 9.7 Å apart. There, at one mean-value k-point, away from Γ, VASP relaxed twelve defect structures with PBEsol, and then, with r²SCAN, the best at each charge that the defect held. A relaxation stops, often at its first step in the second functional, once it is predicted to gain under 4 meV more in the first or 8 meV in the second, and that gain is counted. One that runs out of steps may have up to 50 meV left. The size correction (after Kumagai and Oba) uses a static permittivity of 4.4 to 6.6 by axis. Of three sites it is on the one that is lowest at a charge of −1, by 0.71 and 1.46 eV in PBEsol. Its other charges were started only there, and on another site its levels may differ.", "The remaining notes are on the crystal's structure and ground state.", "The gap of a halide in r²SCAN is typically 25 to 35% too narrow, by our tests."], "caution": "Some of these results are doubtful; see the notes after them.", "values": {"host_band_gap_eV": 9.63, "stable_charges": [1, 0, -1], "transition_levels": [{"charges": "+1/0", "above_valence_band_eV": 1.29, "below_conduction_band_eV": 8.34}, {"charges": "0/-1", "above_valence_band_eV": 4.06, "below_conduction_band_eV": 5.57}], "formation_energy_with_fermi_level_at_valence_band_top_eV": {"+1": null, "0": 1.76, "-1": 5.82}, "formation_energy_with_fermi_level_in_mid_gap_eV": 1.0, "growth_for_these_energies": {"favours_the_defect": "most", "chemical_potentials_from_elements_at_0_K_eV": {"O": -1.1, "F": -2.95}, "in_equilibrium_with": ["the phases into which the crystal would decompose, in its place", "O₂ gas at 1000 K and 1 bar", "solid AlF₃ from the Materials Project", "solid Al₂O₃ from the Materials Project"]}, "unpaired_electrons": {"+1": null, "0": 1, "-1": 0}, "capture_of_a_carrier": {"charge_before": 0, "captures": "electron", "zero_phonon_line_eV": 5.58, "relaxation_energy_eV": 2.21, "mean_phonon_energy_meV": 60, "huang_rhys_factor": null, "classical_barrier_to_nonradiative_capture_eV": null, "emission_peak_if_radiative_eV": 3.36, "emission_width_at_300_K_eV": 0.95}}, "structure": {"cell": {"a": 8.722, "b": 6.311, "c": 7.324, "beta": 114.95}, "sites": [["Ca", "4e", 0, 0.4553, 0.25], ["Al", "4a", 0, 0, 0], ["F", "4e", 0, 0.0598, 0.25], ["F", "8f", 0.0123, 0.2836, 0.9725], ["F", "8f", 0.2219, 0.0188, 0.6139]], "relaxed_in": "r²SCAN", "starting_structure": "a measured one from the Crystallography Open Database"}, "ground_state": {"method": "r²SCAN", "program": "our DFT code", "energy_above_hull_meV_per_atom": 5, "magnetic_order": "none"}, "notes_on_the_results": {"notes": ["Aligned by the mean electrostatic potential, HSE06's valence-band top lies 1.11 eV below r²SCAN's, and its conduction-band bottom 0.31 eV above r²SCAN's, whose gap is 8.21 eV with the supercell's settings. Unless it is said below, a deep level stays put while those edges move, so its depth changes by that edge's shift.", "The formation energies and levels are from single points in our DFT code with r²SCAN, at the same k-point, on the structures that VASP relaxed: the perfect cell's and the defect's at charges of +1, 0 and −1. The elements' energies are our DFT code's too, as the chemical potentials are. The structures, the spins, the orbitals that decide which states count and the relaxation that follows a capture are VASP's. So are r²SCAN's own gap and band edges above, and the energy by which the perfect crystal traps a carrier, which therefore compares only roughly with the energies here.", "At a charge of −1, it has 2 Al at 1.75 Å and 1 Ca at 2.25 Å, where F had 2 Al at 1.87 Å and 1 Ca at 2.50 Å. At a charge of 0, with one unpaired electron and 85% of the atoms' spin on one O, it has 2 Al at 1.88 Å and 1 Ca at 2.51 Å, where F had 2 Al at 1.87 Å and 1 Ca at 2.50 Å. At a charge of +1, it has 1 F at 1.50 Å, 2 Al at 1.91 to 2.00 Å and 1 Ca at 2.62 Å, where F had 2 Al at 1.87 Å and 1 Ca at 2.50 Å, and one F atom has moved 1.2 Å towards the defect's site.", "These energies put the crystal 5 meV per atom above its competing phases of other formulas, which is within the functional's error, so it is taken as level with them, which narrows the chemical potentials' range or fixes them.", "At a charge of 0 the defect can capture an electron from the conduction-band bottom, which frees 5.58 eV. The atoms then move, by 2.5 amu^½ Å in mass-weighted distance, and give 2.21 eV to phonons, so the emission peaks at 3.36 eV. Of that relaxation, 0.69 eV is the correction for the cell's size, mostly for the ions' polarisation beyond it. The motion and its forces are only those within the cell. By the forces that set off that motion, the phonons' mean energy is 60 meV. That makes the band 0.86 eV wide at half its height in the cold, and 0.95 eV at 300 K. The classical barrier to capture and the Huang–Rhys factor are too sensitive to the small forces that were left on the initial structure to be given. Any error in HSE06's gap passes into these energies. Stiff modes rule the phonons' mean energy, so a Huang–Rhys factor made from it would be a lower bound. The electron is taken from its band's edge, though by this method it first traps itself in this crystal, by perhaps 0.26 eV, which would lower the zero-phonon line by as much. In our tests in GaN, this method's emission peaks were 0.15 to 0.9 eV too low.", "F₂ and O₂ are taken as no richer than at 1000 K and 1 bar, and all else is at 0 K. With the Fermi level less than 3.82 eV below the conduction-band bottom its energy is below zero, so it would form until it had pushed the Fermi level back.", "By this method, the last hole at a charge of +1 is bound hardly more deeply, if at all, than one that traps itself in the perfect crystal, which gains 1.73 eV with its self-interaction avoided. So it may belong or pass to the host, and that charge may not be stable. Only the nearest neighbours are listed, so longer bonds may be left out. HSE06 often makes so wide a gap too narrow, by a few tenths of an eV or, in the widest, by over 2 eV, so levels may lie further from one edge or both than is given, and one just inside the true gap may be missed. The edges' error also passes into the formation energies of charged states, and of those with a shallow or localised carrier.", "With two or more holes, this defect may have a lower structure than the search found, since the atoms around it can then bond or move in more ways than were tried. So the values that this is likeliest to change aren't given, and the others are for the structures that were found."]}, "run_times": {"this_property": ["Our DFT code, r²SCAN single point, 5 runs: from 7 s (14 atoms, 60 k-points) to 47 s (70 atoms, 1 k-point) on 4 vCPUs, summing to 1.9 min.", "Our DFT code, HSE06 single point with band energies (14 atoms, 32 k-points, bands at 2 k-points): 44 s on 16 vCPUs (AMD EPYC).", "Our DFT code, r²SCAN single point with band energies (14 atoms, 100 k-points, bands at 4 k-points): 11 s on 4 vCPUs (AMD EPYC).", "Our DFT code, r²SCAN DFPT Γ-point phonons, permittivity and Born charges with their ground state (14 atoms, 60 k-points, further k-points of its own for the field's response): 19 s on 16 vCPUs (AMD EPYC).", "pydefect, finite-size charge corrections, 13 runs: 2 to 3 s each on 4 vCPUs (AMD EPYC), summing to 37 s.", "Its runs, timed or not, include those on the perfect crystal, and any on an element, but not those behind its hull of competing phases."]}}